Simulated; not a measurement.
{"formula": "BaAu4Bi4", "space_group": "P4_2/nmc", "property": "Bader charges", "method": {"name": "r²SCAN+rVV10, with Bader's analysis of the density", "program": "our DFT code", "known_error": "In our tests on over 100 crystals, our DFT code's and VASP's mean charges of an element differed by 0.01 e in the median, and by about 0.3 e at most, in perchlorates, where our DFT code's match a calculation with all the electrons."}, "notes": ["A Bader charge is not an oxidation state: in a salt it's usually smaller, and in an alloy it also counts how the atoms share the space.", "Our own script averages the atoms' charges, and gives any maximum of the density on a bond between two like atoms of a non-metal or metalloid to those atoms.", "Electrons between the atoms, as in an electride, count as an atom's unless the density has a maximum there.", "The values leave out spin–orbit coupling."], "structure": {"origin_choice": 2, "cell": {"a": 7.224, "c": 9.604}, "sites": [["Ba", "2a", 0.75, 0.25, 0.75], ["Au", "8g", 0.25, 0.0589, 0.5973], ["Bi", "8g", 0.25, 0.0047, 0.894]], "relaxed_in": "r²SCAN+rVV10", "starting_structure": "a calculated one from the Alexandria database"}, "values": {"mean_charges_e": {"Ba": 1.4, "Au": -0.67, "Bi": 0.32}, "mean_basin_volumes_Å3": {"Ba": 31.6, "Au": 26.7, "Bi": 28.0}}, "ground_state": {"method": "r²SCAN+rVV10", "program": "our DFT code", "energy_above_hull_meV_per_atom": 61, "magnetic_order": "none"}, "run_times": {"this_property": ["Our DFT code, r²SCAN+rVV10 single point with Bader charges (18 atoms, 245 k-points): 38 s on 16 vCPUs (Intel Xeon)."]}}